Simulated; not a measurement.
{"formula": "Pb2B2O5", "space_group": "P1", "property": "Seebeck coefficient against doping and temperature", "of": {"carriers": "electrons"}, "method": {"name": "Boltzmann equation at a constant relaxation time, on HSE06's bands with spin–orbit coupling, as our own script fitted them to its levels and r²SCAN's", "program": "The DFT code and BoltzTraP2 26.3.1", "known_error": "In our only tests with gaps over 1 eV in r²SCAN, on three oxides and TiCoSb, whose gaps reach 2.2 eV, it fell short of all 14 measured coefficients, typically by a third."}, "notes": ["BoltzTraP2 interpolated the bands from 259 k-points that symmetry leaves distinct, and misses further points near the edges by about 1 meV.", "Each mass is that of one parabolic band with as many electrons and the same conductivity or Seebeck coefficient.", "The values without an axis are for grains of all orientations side by side. In so low a symmetry the axes are the conductivity's principal ones, which are found anew at each doping and temperature.", "While one sign of carrier conducts, the coefficient depends on how the relaxation time changes with energy, and not on its length. The second set of values has scattering in proportion to the density of states, which in doped crystals missed measurements by more, nearly always falling short, and sometimes had the wrong sign.", "The highest power factor is sought among the dopings of 10¹⁷ to 10²¹ per cm³ that give the coefficient the carriers' own sign, and leave the Fermi level within 0.5 eV of the gap.", "Doping only moves the Fermi level in the static crystal's bands, which is crude at 10²¹ per cm³. Phonon drag and polarons are left out, and whether the crystal can be so doped or so heated isn't calculated.", "The remaining notes are on the crystal's structure and ground state.", "The gap in r²SCAN is typically 20 to 30% too narrow, by our tests.", "With spin–orbit coupling a gap in r²SCAN is usually too narrow, so it needn't be nearer the real one than the gap without."], "values": {"net_doping_per_cm3": [1e+18, 1e+19, 1e+20, 1e+21], "seebeck_coefficient_microvolt_per_K": {"300 K": [-540, -343, -161, -44], "600 K": [-632, -434, -242, -77], "900 K": [-678, -480, -284, -98]}, "seebeck_coefficient_with_scattering_by_density_of_states_microvolt_per_K": {"300 K": [-486, -290, -114, -12], "600 K": [-574, -377, -186, -38], "900 K": [-624, -426, -232, -62]}, "seebeck_coefficient_by_axis_microvolt_per_K": {"best conducting": {"300 K": [-541, -344, -162, -47], "600 K": [-634, -437, -244, -80], "900 K": [-681, -482, -286, -100]}, "second": {"300 K": [-539, -342, -159, -37], "600 K": [-626, -428, -235, -70], "900 K": [-670, -472, -276, -94]}, "third": {"300 K": [-541, -344, -162, -50], "600 K": [-641, -443, -251, -81], "900 K": [-687, -489, -293, -99]}}, "conductivity_over_relaxation_time_1e18_per_ohm_m_s": {"300 K": [0.021, 0.21, 2.1, 18], "600 K": [0.02, 0.2, 2.0, 16], "900 K": [0.018, 0.18, 1.7, 14]}, "conductivity_over_relaxation_time_by_axis_1e18_per_ohm_m_s": {"best conducting": {"300 K": [0.034, 0.34, 3.4, 29], "600 K": [0.032, 0.32, 3.2, 27], "900 K": [0.029, 0.29, 2.8, 24]}, "second": {"300 K": [0.022, 0.22, 2.2, 17], "600 K": [0.02, 0.2, 2.0, 15], "900 K": [0.017, 0.17, 1.7, 13]}, "third": {"300 K": [0.0077, 0.077, 0.76, 7.1], "600 K": [0.0074, 0.074, 0.73, 6.5], "900 K": [0.0069, 0.069, 0.68, 5.8]}}, "fermi_level_above_the_conduction_band_bottom_eV": {"300 K": [-0.1, -0.04, 0.04, 0.22], "600 K": [-0.25, -0.13, 0.0, 0.21], "900 K": [-0.43, -0.25, -0.06, 0.19]}, "conductivity_mass_in_electron_masses": {"300 K": [1.3, 1.3, 1.3, 1.6], "600 K": [1.4, 1.4, 1.4, 1.7], "900 K": [1.6, 1.6, 1.6, 2.0]}, "seebeck_mass_in_electron_masses": {"300 K": [1.4, 1.4, 1.5, 1.5], "600 K": [1.5, 1.5, 1.5, 1.3], "900 K": [1.4, 1.4, 1.4, 1.2]}, "highest_power_factor_over_relaxation_time_1e10_W_per_m_K2_s": {"300 K": 5.7, "600 K": 14, "900 K": 19}, "doping_at_that_power_factor_per_cm3": {"300 K": 2e+20, "600 K": 3e+20, "900 K": 4e+20}, "seebeck_coefficient_at_that_power_factor_microvolt_per_K": {"300 K": -126, "600 K": -151, "900 K": -174}, "gap_of_these_bands_eV": 3.62}, "structure": {"cell": {"a": 6.999, "b": 7.243, "c": 7.843, "alpha": 76.39, "beta": 76.63, "gamma": 73.66}, "sites": [["Pb", "1a", 0, 0, 0], ["Pb", "1a", 0.0168, 0.0841, 0.4871], ["Pb", "1a", 0.1926, 0.5564, 0.328], ["Pb", "1a", 0.566, 0.9541, 0.8559], ["Pb", "1a", 0.6642, 0.4707, 0.6621], ["Pb", "1a", 0.7514, 0.4872, 0.1711], ["B", "1a", 0.0431, 0.6396, 0.7983], ["B", "1a", 0.1895, 0.3099, 0.6991], ["B", "1a", 0.2023, 0.3453, 0.0069], ["B", "1a", 0.4906, 0.8596, 0.3942], ["B", "1a", 0.5234, 0.1634, 0.1583], ["B", "1a", 0.53, 0.1572, 0.4825], ["O", "1a", 0.0334, 0.2586, 0.0983], ["O", "1a", 0.0455, 0.1889, 0.7305], ["O", "1a", 0.0782, 0.5215, 0.6735], ["O", "1a", 0.117, 0.562, 0.9557], ["O", "1a", 0.305, 0.266, 0.8427], ["O", "1a", 0.3255, 0.2877, 0.5236], ["O", "1a", 0.3445, 0.3235, 0.1262], ["O", "1a", 0.4699, 0.9702, 0.2272], ["O", "1a", 0.4866, 0.6675, 0.4335], ["O", "1a", 0.5153, 0.9504, 0.5223], ["O", "1a", 0.614, 0.2102, 0.2933], ["O", "1a", 0.6627, 0.1712, 0.5965], ["O", "1a", 0.6709, 0.1463, 0.9938], ["O", "1a", 0.9023, 0.4318, 0.407], ["O", "1a", 0.9314, 0.8271, 0.7695]], "relaxed_in": "r²SCAN", "starting_structure": "a calculated one from the Materials Project"}, "ground_state": {"method": "r²SCAN", "program": "dft", "energy_above_hull_meV_per_atom": 0, "magnetic_order": "none"}, "notes_on_the_results": {"notes": ["The bands are r²SCAN's, corrected by a fit to HSE06's own levels at 37 k-points. Near the edges the fit misses a point that is left out of it by about 6 meV, on average.", "The bands have a gap of 3.62 eV, against a gap of 2.96 eV in r²SCAN with spin–orbit coupling.", "Within 0.3 eV of their bottom, the conduction bands have minima at the zone-boundary point k = (0, 0.5, 0) (one valley). Here k is in the reciprocal axes of the conventional cell. Valleys with a barrier of under 15 meV between them count as one."]}, "run_times": {"this_property": ["r²SCAN+SOC single point with band energies, 7 runs (27 atoms, 36 k-points): from 28 s (bands at 7 k-points) to 93 s (bands at 72 k-points) on 16 vCPUs (AMD EPYC), summing to 7.4 min.", "Gaussian-process model of a hybrid's correction to the bands, 3 runs: 2 to 3 s each on 4 vCPUs (AMD EPYC), summing to 7 s.", "HSE06+SOC single point with band energies, 4 runs (27 atoms, 12 k-points, light settings): from 96 s (bands at 6 k-points) to 6.8 min (bands at 9 k-points) on 32 vCPUs, summing to 14 min.", "BoltzTraP2, band interpolation and Boltzmann transport (27 atoms, 20 bands, 259 irreducible k-points): 8 s on 4 vCPUs (AMD EPYC).", "BoltzTraP2, band interpolation and search for valleys (27 atoms, 20 bands, 259 irreducible k-points): 3 s on 4 vCPUs (AMD EPYC).", "Together these used 9.2 vCPU-hours."]}}